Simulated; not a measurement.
{"formula": "CsCuIrBr6", "space_group": "C2", "property": "magnetic ground state among collinear orders", "method": {"name": "r²SCAN+rVV10", "program": "dft", "known_error": "On insulators without a U in our tests, it told rightly whether a magnet has a net moment or is an antiferromagnet in 124 of 135, missed measured ordered moments by 0.4 μB on average, and gave an order to 9 of 22 that really have none. Its competing phases and elements may have used any of our builds. Put on one zero, their energies agreed within 0.13 meV per atom in nine of ten, but about one magnetic run in fifty ended in another state."}, "notes": ["The moments are spins alone, and a site's is that within a sphere whose radius is about 0.4 of its atom's shortest bond.", "A label such as Br1 counts that element's sites, in the structure's order.", "The values with spin–orbit coupling rest on a further run, with no atom moved and the spins started along c. All the others leave it out.", "r²SCAN binds monovalent Cu in halides too weakly against divalent Cu and the metal, by 0.3 to 0.5 eV for each Cu atom in our tests against measurement. So it makes the real CuCl, CuBr and CuI unstable, and halides with less Cu too stable.", "Without a U, the gap in r²SCAN+rVV10 of a compound with moments on an open d shell can be several times too narrow."], "caution": "Some of these results are doubtful; see the notes after them.", "values": {"magnetic_order": "ferromagnetic", "kind_of_order_is_decided_in_this_method": false, "net_moment_μB_per_formula_unit": 1.0, "magnetisation_T": 0.039, "site_moments_μB": {"Cu": 0.48, "Ir": 0.09, "Br1": 0.04, "Br2": 0.08}, "with_spin_orbit": {"sizes_of_spin_moments_μB": {"Cu": 0.47}, "net_spin_moment_μB_per_formula_unit": 0.96}, "without_it_on_the_same_k_points": {"sizes_of_spin_moments_μB": {"Cu": 0.48}, "net_spin_moment_μB_per_formula_unit": 1.0}, "list_of_orders_from_another_structure_or_filling": [{"order": "spins opposed in none of the Cu–Cu pairs at 6.45 Å, none at 6.55 Å and all at 8.18 Å", "energy_meV_per_magnetic_atom": 0.0}, {"order": "parallel spins", "energy_meV_per_magnetic_atom": 0}, {"order": "spins opposed in all of the Cu–Cu pairs at 6.45 Å, half at 6.55 Å and all at 8.18 Å", "energy_meV_per_magnetic_atom": 1.3}, {"order": "spins opposed in all of the Cu–Cu pairs at 6.45 Å, half at 6.55 Å and none at 8.18 Å", "energy_meV_per_magnetic_atom": 1.4}]}, "structure": {"cell": {"a": 6.448, "b": 11.401, "c": 8.178, "beta": 90.3}, "sites": [["Cs", "2a", 0, 0, 0], ["Cu", "2b", 0, 0.6589, 0.5], ["Ir", "2b", 0, 0.3207, 0.5], ["Br", "4c", 0.1479, 0.4778, 0.3292], ["Br", "4c", 0.1828, 0.168, 0.3369], ["Br", "4c", 0.1933, 0.8105, 0.3124]], "relaxed_in": "r²SCAN+rVV10", "starting_structure": "a calculated one from the Alexandria database"}, "ground_state": {"method": "r²SCAN+rVV10", "program": "dft", "energy_above_hull_meV_per_atom": 75}, "notes_on_the_results": {"notes": ["By their coarse meshes of k-points, the list's energies can be several meV off.", "The runs in the list of orders had another structure, spin state or filling of the orbitals than the ground state, so their energies don't measure the coupling of its spins.", "The crystal's relaxation began in space group P312 with 9 atoms in the primitive cell, and didn't keep that symmetry.", "The magnetic order is undecided, since the lowest states are too close to rank with confidence. One of them has opposed spins and no net moment, and the values are for another.", "This is the lowest state found from 18 collinear starts. The list's distances and energies, per Cu, are from rougher runs with fewer k-points, on one structure close to the final one. With the two compared states relaxed and with the full k-points, the best other state lies within 0.1 meV per Cu of it. In the rougher runs, an opposed order at +1.3 meV per Cu has a gap in r²SCAN+rVV10 that is 0.05 eV wider than parallel spins'. The list leaves out further states, from +1.8 up.", "The starting structure's symmetry leaves electrons in a partly filled degenerate level, so strains that split it were tried too, and led to this state.", "Parallel spins gain 91 meV per Cu on leaving the crystal's symmetry, under which the electrons share a degenerate level's orbitals equally. That comes from filling some of those orbitals rather than others, together with the distortion, and mostly from the filling if the atoms hardly move."]}}